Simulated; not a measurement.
{"formula": "Cu3GaS4", "space_group": "I-42m", "property": "orbital make-up of the electronic states", "method": {"name": "r²SCAN, with Löwdin's projections of the states", "program": "our DFT code", "known_error": "In our tests on 61 crystals, our DFT code and VASP agreed within 0.05 eV on a centre and 1 point on a share nine times in ten, but another choice of orbitals often changes a share by 10 to 60% of itself, and typically moves a centre by 0.1 eV, or by 0.3 for an early metal's d and 0.7 for a metal's p."}, "notes": ["Our DFT code projects the states on free atoms' orbitals, made orthogonal by Löwdin's method, and our own script averages over energy, so counts and shares are approximate.", "A shell's centre is the mean energy of the middle 80% of its filled states, over all its element's atoms, and its marks are the means around their 10% and 90% points. Its count includes its share of the bonds, so a formally empty shell has one too.", "Energies are from the Fermi level, and states are counted down to −12 eV, or −17 for Ga 4s, Ga 4p and S 3p. A shell may have gaps between its marks, so its centre is a mean and needn't be a level. Weight in a distant band can pull a mark far out, and the centre too.", "Densities of states are of both spins, and are converged to about 5%, except beside narrow peaks and in dips. Those at the Fermi level are averaged over about 0.1 eV, so beside a steep edge they take in its tail.", "The rest of the states lies in shells that aren't named, such as most elements' outer s, or in no orbital, as between the atoms. Most metals' empty p shells aren't projected on, so their neighbours' counts and shares take in part of that weight."], "structure": {"cell": {"a": 5.212, "c": 10.568}, "sites": [["Cu", "2a", 0, 0, 0], ["Cu", "4d", 0, 0.5, 0.25], ["Ga", "2b", 0, 0, 0.5], ["S", "8i", 0.2475, 0.2475, 0.1262]], "relaxed_in": "r²SCAN", "starting_structure": "a calculated one from the Alexandria database"}, "values": {"filled_shells": {"Cu 3d": {"electrons_per_atom": 9.6, "centre_eV": -2.39, "lower_mark_eV": -4.2, "upper_mark_eV": -0.9}, "Ga 4s": {"electrons_per_atom": 1.0, "centre_eV": -8.22, "lower_mark_eV": -14.2, "upper_mark_eV": -3.8}, "Ga 4p": {"electrons_per_atom": 1.7, "centre_eV": null, "lower_mark_eV": null, "upper_mark_eV": -1.6}, "S 3p": {"electrons_per_atom": 4.8, "centre_eV": -3.67, "lower_mark_eV": -5.9, "upper_mark_eV": -0.7}}, "states_at_the_fermi_level_per_eV_per_atom": 0.73, "mean_states_per_eV_per_atom_in_ranges_from_the_fermi_level": {"−1.5 to 0 eV": 0.93, "−0.3 to 0 eV": 0.69, "0 to 0.3 eV": 0.56, "0 to 1.5 eV": 0.17}, "shares_at_the_fermi_level_percent": {"S 3p": 53, "Cu 3d": 42, "Ga 4p": 1, "the rest": 4}, "states_at_the_fermi_level_per_eV_per_atom_of_its_element": {"Cu 3d": 0.82, "Ga 4s": 0.013, "Ga 4p": 0.055, "S 3p": 0.78}}, "ground_state": {"method": "r²SCAN", "program": "our DFT code", "energy_above_hull_meV_per_atom": 0, "magnetic_order": "none"}, "notes_on_the_results": {"notes": ["Part of Ga 4p lies far down, among the s bands, which pull its lower mark down to −13.5 eV, and can pull its centre too, which comes out at −6.86 eV, so neither is given as a value.", "Within 1.5 eV of the Fermi level the density of states, per eV and atom and averaged over about 0.1 eV, is highest (1.24) at −1.45 eV. It stays above half of that from −2.58 to +0.13 eV, which reaches beyond those 1.5 eV. Within 1.5 eV of the Fermi level it is lowest (0.000) at the upper end of that range."]}, "run_times": {"this_property": ["Our DFT code, r²SCAN single point with density of states (8 atoms, 8×8×8 k-mesh, 14×14×14 k-mesh for the density of states): 17 s on 16 vCPUs (AMD EPYC)."]}}